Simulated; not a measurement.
{"film": "amorphous InGaZnO₄ of low density (5.24 g/cm³)", "defect": "one added H", "method": "Plane-wave PAW DFT in VASP 6.6.1, with the potentials In_d, Ga_d_GW, Zn, O and H, at 450 eV, in a periodic amorphous cell of about 72 metal atoms, made self-consistent at the one k-point (¼, ¼, ¼). Each run begins with a rough one in PBEsol, which in a charged cell gives a BRMIX warning, as it starts from neutral atoms. Every run is a single point at a structure that r²SCAN relaxed in our DFT code, in a cell that a learned potential had quenched. A defect's structure is a minimum from a search about one site. It needn't be the lowest there, nor its charge the stable one. The cell has one defect for about 100 O, and a uniform background cancels any charge. Its O are matched to the perfect film's by the least movement, which also names any vacant site, and a distance from the defect is from the nearest of that site and its H. r²SCAN and LAK are meta-GGAs, and HSE06 is a screened hybrid. A shift is a core electron's binding energy, as XPS sees it, less its element's mean in the perfect cell. An initial-state shift has no hole, and is that of the depth of r²SCAN's 1s level, for the metals too. A shift with the hole comes from the cost in total energy of taking an electron from one atom's O 1s, In 3d, Ga 2p or Zn 2p shell and out of the cell, while the valence electrons relax, without spin, and the atoms and the other core electrons are held. That cost less the 1s level's depth is set against its mean over eight O, or two atoms of that metal, drawn at random from the perfect cell, and the difference is added to the initial-state shift. A defect's cell is aligned with the perfect one on the levels of the half of the atoms that lie furthest from the defect. The atoms described are any hydroxyl's O, the nearest metal to any H on metal and, where electrons are trapped, the nearby metal or pair of metals whose spheres gain most s electrons in r²SCAN. Beside an H, those must also match the metals that hold the electrons in our DFT code. If that leaves no O or no metal, the most changed one is added, which is that within 4 Å whose 1s level the defect moves most, up or down. In, Ga and Zn count as bonded to O within 2.65, 2.35 and 2.5 Å, and to H within 2.45, 2.2 and 2.25, and H to O within 1.3.", "film's_making": "The film is modelled by 8 cubic, periodic and stoichiometric cells of 168 atoms, with no surface and no hydrogen of their own. A learned potential cooled each from a melt, at 10 K/ps from 1,900 to 700 K, in a swollen box that it then released, which left it less dense, with wider voids. r²SCAN relaxed the cells to zero pressure, though a cube keeps a shear stress of about 1 GPa, and aged them: it put a vacancy (neutral, and +2) or a proton at each O, or a hydride beside each metal atom, relaxed, undid that and relaxed again, and kept any form that was over 0.04 eV lower with no O–O or metal–metal bond. A wider search can still find lower ones. A sputtered or ALD film isn't made so, and its structure may differ.", "known_errors": "An initial-state shift can have the wrong sign beside a defect: in our first 450 or so defects, r²SCAN's hole added 0.4 to 1.0 eV at a hydroxyl, and took 0.3 to 1.0 eV from a metal with trapped electrons, 0.2 ± 0.1 from a hydride's metal and 0.1 ± 0.2 from an O beside a vacancy. Beside a charged defect that was alone, with no free carriers, the shifts would be roughly 0.2 eV higher for each positive charge and lower for each negative one, which can be 100% of them, and that isn't added. The few drawn atoms leave the zero of the shifts with a hole unsure by about 0.04 eV, or 8% of a shift of 0.5 eV. In five defects' cells, a cutoff of 600 eV or four k-points moved r²SCAN's shifts by at most 0.01 eV, or 2% of their mean size. Between gases, such shifts were within about 5% of those of PySCF with all electrons, though each metal had only two or three gases. No larger cell was tried, and no second code has repeated a film.", "lab_check": "Against hydroxyls' measured O 1s shifts in eight crystalline hydroxides and oxyhydroxides, r²SCAN's were 14% (0.16 eV) off on average, mostly too small, which passes our bar of 25%. LAK's and HSE06's were 12% off. In amorphous InGaZnO₄, ZnGa₂O₄ and ZnAl₂O₄, seven separations of O 1s from a metal's line, less the same in that metal's own oxide, were 92% (0.23 eV) off in r²SCAN, which misses that bar, though the sources themselves scatter by 0.1 to 0.3 eV. The shifts of metal–metal bonds in GaSe and InSe had the right sign and were 33% too small, but are too few for a test. No shift at a vacancy or a hydride was checked.", "series": "XPS shifts: added H atoms in amorphous InGaZnO₄ of low density (5.24 g/cm³)", "cell": {"name": "cell 5, site 109", "atoms_with_no_defect": "In24 Ga24 Zn24 O96", "side_Å": 13.19, "film's_density_g/cm³": 5.24}, "charge": "−1", "hydrogen_is": "H on metal", "atoms_within_4_Å_of_the_defect_or_described_below,_by_their_numbers_in_this_cell,_xyz_in_Å": "H 168: 0.00 0.00 0.00; Ga 43: 0.94 0.81 0.91; O 109: -0.84 -0.28 -2.40; O 80: -0.37 2.32 1.17; O 101: 2.11 -0.56 -1.45; Ga 33: 0.70 -1.32 -2.32; O 123: 1.80 -0.43 2.09; Zn 62: -1.77 2.36 -0.27; Ga 27: -0.24 1.40 -2.75; O 87: 0.09 -2.81 -1.47; O 117: 1.33 2.10 -2.12; O 136: 2.33 2.06 1.22; O 148: -3.26 1.16 -0.67; O 133: -1.25 2.81 -2.05; Zn 50: 0.92 -3.63 -0.01; Zn 52: 2.97 1.19 -1.95; O 154: -3.30 -0.85 1.61; Ga 29: 2.05 -2.18 2.55", "about_this_form": ["This form came from a search for H on metal, which usually isn't the lowest at this charge: in r²SCAN a hydroxyl beside a metal–metal bond is often lower."], "atoms": [{"line": "O 1s of atom 101", "is": "the most changed O within 4 Å", "neighbours_(and_how_many_O_each_metal_has)": "Ga at 1.83 Å (4 O), Zn at 2.02 Å (4 O), In at 2.08 Å (5 O)", "from_the_defect_Å": 2.63, "in_the_perfect_film": "Ga at 1.87 Å (4 O), Ga at 1.88 Å (4 O), In at 2.20 Å (5 O)", "moved_from_there_Å": 0.61, "initial-state_shift_in_r²SCAN_eV": -0.48, "of_which_the_change_from_the_perfect_film_eV": -0.8, "shift_with_the_hole_eV": {"r²SCAN": -0.41, "LAK": -0.41, "HSE06": -0.4}}, {"line": "Ga 2p of atom 43", "is": "the nearest metal to an H on metal", "neighbours": "O at 1.89, 1.92 and 2.02 Å; H at 1.53 Å; nearest metal In at 3.04 Å", "from_the_defect_Å": 1.53, "in_the_perfect_film": "O at 1.86, 1.87, 1.91 and 1.93 Å; nearest metal In at 3.06 Å", "moved_from_there_Å": 0.76, "initial-state_shift_in_r²SCAN_eV": 0.27, "of_which_the_change_from_the_perfect_film_eV": -0.12, "shift_with_the_hole_eV": {"r²SCAN": 0.16, "LAK": 0.18, "HSE06": 0.14}}], "other_atoms_within_4_Å": {"columns": "the atom (and its neighbours), its distance from the defect in Å, its initial-state shift in r²SCAN, and the change in that from the perfect film, in eV", "rows": ["O 109 (Ga2Zn) 2.56 -0.24 -0.28", "O 80 (In2GaZn, was InGaZn) 2.62 0.02 0.11", "Ga 33 (4 O) 2.76 -0.51 -0.43", "O 123 (InGa2) 2.79 -0.15 -0.13", "Zn 62 (4 O) 2.96 -0.03 0.18", "Ga 27 (4 O) 3.09 -0.43 -0.10", "O 87 (InGaZn) 3.17 -0.48 -0.06", "O 117 (GaZn2) 3.27 -0.54 -0.21", "O 136 (In2Ga, was In2GaZn) 3.34 -0.17 -0.15", "O 148 (InGaZn) 3.53 -0.76 -0.02", "O 133 (GaZn3) 3.69 -0.03 0.11", "Zn 50 (4 O) 3.74 0.03 -0.02", "Zn 52 (4 O, was 3 O) 3.75 0.02 -0.61", "O 154 (In2Zn) 3.77 -0.70 -0.08", "Ga 29 (4 O) 3.94 -0.01 -0.05"]}, "initial-state_shifts_in_r²SCAN_of_the_cell's_96_O": {"mean_change_from_the_perfect_film_of_the_10_within_4_Å_eV": -0.15, "greatest_eV": {"here": 0.94, "at_the_same_sites_in_the_perfect_film": 1.01}, "number_over_+0.8_eV": {"here": 2, "at_the_same_sites_in_the_perfect_film": 1}}, "rough_addition_to_the_shifts_beside_the_defect_if_it_were_alone,_with_no_background_or_free_carriers,_as_a_point_charge_in_the_film's_calculated_static_permittivity_eV": -0.25, "mean_seconds_for_one_hole_on_16_vCPUs,_with_the_last_two_starting_from_r²SCAN's_orbitals": {"the start in PBEsol": 297, "r²SCAN": 520, "LAK": 604, "HSE06": 2987}, "run_times": ["r²SCAN ground state, with core levels and field gradients, in VASP, 2 runs (168 to 169 atoms): 554 to 764 s each on 16 vCPUs (AMD EPYC, Intel Xeon).", "single points with a core hole in r²SCAN, then LAK, then HSE06, in VASP, 2 runs (169 atoms): 3,781 to 5,039 s each on 16 vCPUs (AMD EPYC, Intel Xeon).", "LAK ground state, with core levels and field gradients, in VASP (169 atoms): 1,096 s on 16 vCPUs (AMD EPYC).", "HSE06 ground state, with core levels and field gradients, in VASP (169 atoms): 2,961 s on 16 vCPUs (AMD EPYC)."]}